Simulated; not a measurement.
{"material": "amorphous SiO₂/largely crystalline HfO₂ with an oxide layer of 50% Ga and 50% Sc", "family": "dipole layers between amorphous silica and largely crystalline hafnia", "design": {"dopant": "Ga", "codopant": "Sc", "share": 50}, "added_cations_1e14_per_cm2": {"Ga": 3.63, "Sc": 3.63}, "method": "Learned potentials made this structure. NEP89 quenched the two films, and PET-MAD relaxed them, and then, with every mass set to 25 u, melted the middle of the stack at 5000 K, held it at 3200 K for 4.5 ps, cooled it to 1400 K in 9 ps and then to 100 K, and relaxed it. r²SCAN at 500 eV (PAW, Γ point, dipole correction) then relaxed it for up to 12 steps, towards 0.12 eV/Å. Atoms tagged 0 stayed where the potentials put them, and those tagged 2 moved as one body. The undoped stacks' and crystalline oxides' values were calculated beforehand in the DFT code, with the same PAW files. A threshold shift is the vacuum step of a blank, which is the same stack with a layer of HfO₂, less this stack's.", "check_against_measurements": "This method missed its check: for six elements, differences between mean shifts were 0.32 V off, where 0.25 was allowed and predicting no change gives 0.44. That supports a large change's direction, and not its size. The other quantities are unchecked. No measured shift was compared for Ga. Measured with Sc alone, in other stacks: −0.05 V for a whole film of its oxide, with fixed charge taken out (Adachi et al., ECS Transactions 11(4), 157, 2007).", "limits": "There is no silicon channel, gate metal or fixed charge, and the layer was put at the interface by hand. The potentials have no explicit long-range electrostatics. PET-MAD's energies favour large dipoles more than r²SCAN's do, so it probably exaggerates differences between layers. The slab's free faces can set its gap. The melt's height is fixed by an assumed volume for each oxide, which the added thickness mostly repeats.", "note": "This is one small glass. Its step scatters from glass to glass by 0.6 to 1.2 V, depending on the layer, so only the mean of many is a prediction. A state's shares are as the DFT code divides it among the atoms, and another division would give other shares.", "zero_of_the_shifts": "The blank only adds HfO₂ to HfO₂, which should shift nothing, yet its vacuum step lies 0.26 ± 0.05 V from that of the stack with no layer, for an unknown cause. So the zero of these shifts is unsure by about that much, and those from the blank were mostly more negative than the measured ones. This layer's mean shift is negative from the blank and positive from the stack with no layer, so the calculation doesn't show which way it moves a threshold.", "threshold_shift_of_all_cells_V": {"mean": -0.052, "standard_error": 0.061, "cells": 126, "mean_from_the_stack_with_no_layer": 0.207}, "r2SCAN": {"vacuum_step_hafnia_less_silica_eV": -2.815, "slab_gap_eV": 3.621, "highest_filled_state_shares": {"Si": 0.03, "O": 0.96, "Hf": 0.0, "Ga": 0.01, "Sc": 0.0}, "lowest_empty_state_shares": {"Si": 0.0, "O": 0.39, "Hf": 0.6, "Ga": 0.0, "Sc": 0.0}, "threshold_shift_V": 0.898, "largest_force_left_eV_per_angstrom": 0.102, "dopants": {"Ga": {"effective_coordination_number": 4.04, "oxygen_bond_angstrom": 1.854, "share_of_its_oxygens_on_Si": 0.47, "share_of_its_oxygens_on_Hf": 0.53}, "Sc": {"effective_coordination_number": 4.57, "oxygen_bond_angstrom": 2.075, "share_of_its_oxygens_on_Si": 0.47, "share_of_its_oxygens_on_Hf": 0.59}}, "Si_O_Si_bridges": 40, "oxygens_on_one_Si": 16, "O_O_bonds": 0}, "structure_from_the_learned_potentials": {"cell_angstrom": [10.5, 10.5, 28.0], "elements": "Si Si O O Si O Si O O O O O Si O O O Si O O O O Si O O Si O O O O O Si O O O O O O Si O O Si O O O Si O O O O O O Si O Si O O O Si O Si Si O Si Si Si Si Si O Si O Si O O O O Hf O Hf O O Hf O O Hf Hf Hf O Hf Hf O Hf O O O O O O O O Hf Hf O O O Hf Hf O Hf O O O O O Hf O O Hf Hf O O O Hf O O O O O Hf O O O Hf Hf O O O O Hf Hf Hf O O O O Ga O O O O O O Sc O O Ga O Sc O Ga O O Sc Sc Ga", "tags": "11101100101010010100111100111001100011101110011100100000011110100000011022212222111112112111122221212221221222112112221111211121112221221121212111111111111111111111", "positions_angstrom": [[2.95, 5.86, 15.737], [8.823, 6.258, 12.642], [9.608, 7.65, 9.858], [8.092, 8.083, 7.648], [0.14, 2.55, 8.961], [2.408, 4.656, 16.72], [3.524, 4.917, 7.673], [3.116, 3.634, 6.729], [2.548, 9.018, 10.6], [4.098, 6.416, 5.181], [4.145, 3.241, 11.281], [0.769, 2.7, 5.752], [1.717, 9.254, 11.978], [2.774, 8.664, 6.151], [2.64, 6.227, 7.314], [7.74, 1.708, 9.49], [5.498, 5.743, 5.813], [0.11, 3.582, 10.21], [1.29, 6.825, 5.225], [4.812, 10.078, 5.745], [4.964, 7.591, 13.047], [4.404, 4.632, 10.535], [9.06, 7.854, 12.353], [1.732, 7.907, 12.856], [6.309, 0.128, 5.939], [5.06, 5.32, 7.32], [5.126, 9.273, 10.267], [3.92, 5.772, 11.559], [3.448, 4.668, 9.241], [6.863, 2.955, 7.383], [2.055, 2.389, 6.708], [5.244, 2.033, 9.229], [8.014, 3.302, 14.213], [10.346, 6.828, 7.566], [1.585, 2.335, 8.266], [8.13, 5.674, 8.661], [8.539, 0.299, 14.655], [8.782, 0.974, 10.44], [5.796, 1.343, 11.836], [6.619, 6.899, 5.757], [1.648, 1.297, 13.84], [2.096, 0.037, 12.931], [6.915, 7.198, 10.695], [3.594, 10.123, 8.18], [2.75, 7.057, 5.92], [8.358, 5.229, 11.414], [5.992, 4.774, 10.121], [8.379, 9.9, 10.594], [6.418, 1.572, 5.18], [9.166, 7.465, 5.326], [8.717, 1.774, 11.864], [3.431, 10.082, 6.574], [10.021, 4.987, 5.815], [7.791, 7.989, 6.04], [2.642, 0.963, 6.21], [6.151, 4.342, 5.206], [6.517, 0.387, 7.524], [4.464, 6.078, 13.052], [0.204, 9.568, 11.476], [3.707, 9.883, 9.829], [4.716, 1.82, 10.767], [9.66, 3.036, 7.735], [7.282, 5.737, 10.155], [9.029, 7.041, 8.487], [10.364, 6.546, 5.956], [6.956, 3.012, 5.749], [6.589, 1.735, 8.41], [8.534, 3.008, 5.353], [9.867, 3.431, 6.16], [0.493, 2.25, 13.168], [9.419, 8.742, 11.017], [7.341, 9.453, 5.487], [6.03, 7.3, 22.814], [8.422, 9.048, 20.806], [3.222, 0.299, 22.761], [3.114, 5.5, 18.62], [5.701, 2.049, 21.003], [9.839, 0.295, 21.292], [6.03, 0.3, 22.814], [3.173, 9.05, 20.804], [6.937, 4.82, 14.853], [6.489, 9.504, 18.264], [4.187, 6.282, 16.742], [3.023, 2.111, 18.703], [0.486, 3.747, 17.347], [7.174, 9.048, 22.391], [9.649, 7.37, 19.079], [8.337, 2.161, 18.702], [4.588, 7.299, 21.287], [1.295, 1.727, 17.84], [3.064, 8.883, 18.65], [7.084, 5.89, 16.688], [7.868, 6.386, 13.933], [5.701, 5.548, 21.002], [3.172, 2.05, 20.805], [0.78, 0.296, 22.817], [3.172, 5.552, 20.805], [10.18, 1.129, 9.623], [8.47, 3.8, 22.766], [8.328, 5.583, 18.515], [1.926, 5.546, 22.392], [6.03, 3.8, 22.816], [0.451, 9.048, 21.004], [5.608, 4.991, 13.454], [7.175, 5.548, 22.392], [1.925, 2.047, 22.392], [0.214, 3.614, 15.478], [7.175, 2.048, 22.392], [0.78, 3.797, 22.82], [3.221, 3.799, 22.76], [5.435, 3.718, 15.894], [4.389, 7.281, 19.121], [8.422, 2.05, 20.808], [5.812, 7.506, 17.306], [9.394, 2.042, 16.995], [3.222, 7.299, 22.763], [9.838, 7.297, 21.292], [4.589, 3.8, 21.288], [9.36, 0.329, 19.097], [9.614, 3.769, 19.095], [7.164, 3.906, 18.555], [0.233, 7.523, 17.1], [0.45, 5.547, 21.005], [4.163, 1.74, 17.023], [9.971, 7.834, 15.121], [9.338, 9.135, 17.093], [0.45, 2.047, 21.007], [5.626, 0.03, 16.727], [4.45, 3.731, 18.973], [1.876, 7.043, 18.407], [0.782, 7.297, 22.817], [1.927, 9.046, 22.391], [9.838, 3.796, 21.293], [1.359, 9.37, 17.647], [8.471, 7.299, 22.767], [8.471, 0.298, 22.765], [3.826, 0.268, 19.184], [8.286, 8.963, 18.792], [4.59, 0.3, 21.289], [0.103, 0.301, 16.997], [5.7, 9.05, 21.001], [7.135, 7.185, 18.838], [8.422, 5.551, 20.807], [6.65, 1.548, 17.761], [4.408, 2.3, 15.184], [5.681, 0.98, 14.917], [0.813, 0.733, 15.194], [6.952, 9.44, 12.935], [4.229, 9.063, 17.054], [2.905, 2.2, 14.276], [1.903, 3.921, 18.992], [8.126, 8.828, 14.507], [1.684, 6.891, 15.665], [3.315, 5.703, 14.192], [5.91, 8.457, 11.699], [9.958, 5.608, 17.262], [9.915, 3.5, 11.972], [6.557, 8.744, 15.869], [5.695, 3.19, 17.648], [10.277, 5.608, 13.036], [3.47, 0.83, 10.538], [9.559, 2.179, 14.789], [7.038, 0.915, 13.241], [0.689, 7.026, 13.997]]}, "structure_after_r2SCAN": {"cell_angstrom": [10.5, 10.5, 28.0], "elements": "Si Si O O Si O Si O O O O O Si O O O Si O O O O Si O O Si O O O O O Si O O O O O O Si O O Si O O O Si O O O O O O Si O Si O O O Si O Si Si O Si Si Si Si Si O Si O Si O O O O Hf O Hf O O Hf O O Hf Hf Hf O Hf Hf O Hf O O O O O O O O Hf Hf O O O Hf Hf O Hf O O O O O Hf O O Hf Hf O O O Hf O O O O O Hf O O O Hf Hf O O O O Hf Hf Hf O O O O Ga O O O O O O Sc O O Ga O Sc O Ga O O Sc Sc Ga", "tags": "11101100101010010100111100111001100011101110011100100000011110100000011022212222111112112111122221212221221222112112221111211121112221221121212111111111111111111111", "positions_angstrom": [[2.79, 5.463, 15.428], [8.794, 6.131, 12.526], [9.605, 7.654, 9.85], [8.092, 8.083, 7.648], [0.16, 2.608, 8.939], [2.227, 4.233, 16.347], [3.524, 4.917, 7.673], [3.116, 3.634, 6.729], [2.49, 8.94, 10.402], [4.098, 6.416, 5.181], [4.136, 3.204, 11.264], [0.769, 2.7, 5.752], [1.758, 9.084, 11.83], [2.774, 8.664, 6.151], [2.64, 6.227, 7.314], [7.722, 1.705, 9.531], [5.498, 5.743, 5.813], [0.216, 3.767, 10.064], [1.29, 6.825, 5.225], [4.812, 10.078, 5.745], [4.893, 7.505, 13.012], [4.401, 4.558, 10.45], [8.985, 7.742, 12.3], [1.84, 7.689, 12.616], [6.309, 0.128, 5.939], [5.06, 5.32, 7.32], [5.098, 9.219, 10.272], [3.921, 5.783, 11.366], [3.401, 4.557, 9.204], [6.863, 2.955, 7.383], [2.055, 2.389, 6.708], [5.228, 2.0, 9.216], [7.695, 2.846, 14.138], [10.346, 6.828, 7.566], [1.585, 2.335, 8.266], [8.13, 5.674, 8.661], [8.691, -0.004, 14.698], [8.776, 1.006, 10.497], [5.761, 1.284, 11.808], [6.619, 6.899, 5.757], [1.696, 1.132, 13.518], [2.257, -0.189, 12.779], [6.871, 7.102, 10.688], [3.594, 10.123, 8.18], [2.75, 7.057, 5.92], [8.328, 5.112, 11.314], [5.98, 4.68, 10.028], [8.411, 9.92, 10.624], [6.418, 1.572, 5.18], [9.166, 7.465, 5.326], [8.718, 1.74, 11.961], [3.431, 10.082, 6.574], [10.021, 4.987, 5.815], [7.791, 7.989, 6.04], [2.642, 0.963, 6.21], [6.151, 4.342, 5.206], [6.517, 0.387, 7.524], [4.406, 5.995, 12.883], [0.207, 9.459, 11.528], [3.7, 9.84, 9.786], [4.682, 1.778, 10.738], [9.66, 3.036, 7.735], [7.248, 5.664, 10.095], [9.029, 7.041, 8.487], [10.364, 6.546, 5.956], [6.956, 3.012, 5.749], [6.589, 1.735, 8.41], [8.534, 3.008, 5.353], [9.867, 3.431, 6.16], [0.623, 2.083, 12.752], [9.393, 8.708, 11.029], [7.341, 9.453, 5.487], [5.769, 6.955, 22.433], [8.161, 8.704, 20.426], [2.961, -0.046, 22.381], [2.868, 5.145, 18.269], [5.44, 1.705, 20.622], [9.578, -0.049, 20.912], [5.768, -0.045, 22.434], [2.912, 8.705, 20.424], [6.826, 4.528, 14.629], [6.167, 9.162, 18.046], [3.984, 5.885, 16.471], [2.715, 1.77, 18.305], [0.238, 3.39, 16.93], [6.913, 8.704, 22.011], [9.406, 7.045, 18.73], [8.157, 1.822, 18.308], [4.327, 6.954, 20.907], [1.044, 1.356, 17.387], [2.755, 8.557, 18.26], [6.879, 5.601, 16.414], [7.913, 6.118, 13.864], [5.44, 5.204, 20.621], [2.911, 1.706, 20.424], [0.519, -0.049, 22.437], [2.911, 5.208, 20.425], [10.193, 1.26, 9.744], [8.209, 3.455, 22.386], [8.104, 5.255, 18.164], [1.665, 5.202, 22.012], [5.768, 3.456, 22.435], [0.19, 8.703, 20.624], [5.569, 4.91, 13.23], [6.914, 5.204, 22.012], [1.664, 1.702, 22.012], [-0.026, 3.42, 15.022], [6.914, 1.703, 22.012], [0.519, 3.452, 22.44], [2.96, 3.454, 22.38], [5.291, 3.458, 15.624], [4.128, 6.96, 18.772], [8.161, 1.705, 20.427], [5.561, 7.175, 17.036], [9.223, 1.793, 16.6], [2.961, 6.955, 22.383], [9.577, 6.952, 20.912], [4.328, 3.455, 20.908], [9.09, -0.022, 18.705], [9.392, 3.441, 18.736], [6.962, 3.572, 18.205], [0.035, 7.197, 16.79], [0.189, 5.202, 20.625], [3.952, 1.463, 16.699], [10.029, 7.747, 14.808], [9.015, 8.724, 16.706], [0.188, 1.703, 20.627], [5.341, -0.317, 16.508], [4.199, 3.409, 18.645], [1.635, 6.709, 18.085], [0.521, 6.952, 22.436], [1.666, 8.701, 22.011], [9.577, 3.452, 20.913], [1.056, 9.052, 17.226], [8.21, 6.955, 22.386], [8.21, -0.047, 22.384], [3.567, -0.074, 18.777], [8.015, 8.634, 18.424], [4.328, -0.044, 20.909], [-0.244, -0.05, 16.389], [5.439, 8.705, 20.621], [6.896, 6.85, 18.544], [8.161, 5.206, 20.427], [6.416, 1.203, 17.502], [4.348, 2.035, 14.9], [5.562, 0.656, 14.731], [0.778, 0.583, 14.796], [6.943, 9.314, 12.892], [3.947, 8.685, 16.693], [2.897, 2.098, 13.946], [1.628, 3.58, 18.603], [8.058, 8.554, 14.434], [1.538, 6.509, 15.411], [3.211, 5.454, 13.894], [5.871, 8.356, 11.671], [9.726, 5.272, 16.9], [10.133, 3.558, 11.811], [6.376, 8.462, 15.675], [5.474, 2.856, 17.366], [10.295, 5.502, 12.806], [3.452, 0.772, 10.528], [9.504, 1.926, 14.26], [6.955, 0.795, 13.19], [0.741, 6.881, 13.734]]}, "run_times": ["melt and quench of 2 cells with the learned potential PET-MAD, 64 runs (164 atoms): 2,582 to 6,351 s each on 4 vCPUs (AMD EPYC, Intel Xeon).", "r²SCAN relaxation, 127 runs (164 atoms): 113 to 1,102 s each on 16 vCPUs (AMD EPYC, Intel Xeon).", "HSE06 single point, 4 runs (164 atoms): 692 to 893 s each on 16 vCPUs (AMD EPYC, Intel Xeon)."]}